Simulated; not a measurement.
{"material": "P4/mbm Nb₃B₂(100) on Im-3m Ta(110)", "family": "joints between two conductors", "design": {"substrate": "Ta", "film": "Nb3B2", "fit": 1}, "method": "One abrupt interface between two stoichiometric slabs in vacuum, at 0 K, with the film strained to the substrate. Indices are on the axes of each space group's standard setting. Each crystal was relaxed beforehand in r²SCAN+rVV10 in VASP. The learned potential PET-MAD ranked its faces and endings, and with D3 chose the arrangement, and but for magnetic metals and some other magnets set the film's thinning and inner displacements and each slab's far face, which DFT holds as they are. r²SCAN+rVV10 in our DFT code (PAW, 480 eV, dipole correction) relaxed up to 6 Å on each side of the interface, and the same atoms of each slab alone, for up to three pairs of endings. The values are those of the pair with the highest work of separation less the cost of its two cuts, which is the potential's less what the bare slabs gain in DFT.", "check_against_measurements": {"summary": "The works were compared with published values for 30 pairs. The 6 pairs of solid elements, whose values rest on estimated surface energies, were 0.27 J/m² off (root mean square), but the 24 of a metal on a carbide, nitride or boride, mostly measured as liquid drops and then raised by 28% (the median by which the solid metals' calculated surface energies exceed their liquids' measured surface tensions), were 1.3 J/m² too high on average, and their differences hardly beat predicting none (1.15 against 1.26 J/m²). The work functions of 41 faces, nearly all of elements, were 0.31 eV off, and 0.11 eV too low on average. Works between other compounds, and the distance, are unchecked. About a fifth of the library was added after this comparison: most of its magnets, ordered alloys and semimetals, every crystal of over 24 atoms, and those with Pr, Nd or a noble gas.", "properties": {"work of separation": {"bar": "missed, with an error in a change of 1.18 J/m², against a bar of 0.45 and 1.44 for predicting no change", "least_change_taken_as_resolved": "1.45 J/m²"}, "contact potential": {"bar": "missed, with an error in a change of 0.41 eV, against a bar of 0.30 and 0.82 for predicting no change", "least_change_taken_as_resolved": "0.45 eV"}}}, "warnings": ["Nothing tests whether the two crystals would react, or whether this interface could be grown. Other faces, endings or oxygen contents can give very different values."], "substrate": {"formula": "Ta", "space_group": "Im-3m", "lattice_lengths_A": [3.294, 3.294, 3.294], "face": "(110)", "cells_in_the_ending": 1, "outer_planes_before_relaxing": "Ta, Ta at 2.3 Å", "bare_work_function_eV": 4.96}, "film": {"formula": "Nb3B2", "space_group": "P4/mbm", "lattice_lengths_A": [6.195, 6.195, 3.289], "face": "(100)", "cells_in_the_ending": 1, "outer_planes_before_relaxing": "B, Nb at 0.5 Å, Nb at 1.3 Å, B at 1.8 Å", "note": "The lattice lengths are the unstrained crystal's, and the bare levels the strained film's.", "bare_work_function_eV": 4.53}, "fit": "3 cells of Nb₃B₂(100) on 8 of Ta(110), with [001] along [001], in 61.4 Å² and 100 atoms; the film is strained by +0.3% and +0.1% in the plane and +0.1% along its normal", "values": {"work_of_separation_J_per_m2": 5.03, "shortest_distance_across_A": 2.28, "contact_potential_eV": -0.43}, "standard_errors": {"work_of_separation_J_per_m2": 0.23, "contact_potential_eV": 0.29, "shortest_distance_across_A": 0.04}, "definitions": {"work_of_separation_J_per_m2": "The energy to part the interface into two relaxed slabs, with the film still strained.", "shortest_distance_across_A": "The shortest distance between an atom of the substrate and one of the film.", "contact_potential_eV": "The film's work function less the substrate's, on the bare faces that join.", "standard_errors": "Rough allowances for tied endings, a field in a slab, charge in r²SCAN's bands or a semimetal's gap on the k-mesh. They aren't statistical, and leave out the method's own error."}, "search": ["the learned potential PET-MAD, with D3's dispersion, relaxed 30 placings of 3 pairs of endings, and has a work of separation of 5.48 J/m² for this one", "Nb₃B₂ ends, before relaxing and in one cell of its face, in B, Nb at 0.5 Å, Nb at 1.3 Å, B at 1.8 Å"], "other_endings": ["in the same DFT with Nb₃B₂ ending in Nb, B at 0.5 Å, Nb at 1.1 Å, B at 1.8 Å, which ranks 0.12 J/m² behind: contact potential −1.00 eV and work of separation 4.57 J/m² (its joined cell's furthest atom, of Ta, moved 1.18 Å)", "in the same DFT with Nb₃B₂ ending in Nb, B at 0.7 Å, Nb at 1.1 Å, Nb at 2.0 Å, which ranks 0.28 J/m² behind: contact potential −1.49 eV and work of separation 4.76 J/m² (its joined cell's furthest atom, of Ta, moved 1.24 Å; less sure, for a rearranged joined cell)", "another pair of endings ties with the first, in this ranking or in the potential's alone, so its values could have come first"], "bonding": "shortest distance across 2.28 Å (B–Ta, the film's atom first); contacts within 1.17 times their covalent radii and 0.7 Å of both atoms' shortest: B–Ta 17.9 per nm² at 2.28–2.75 Å, Nb–Ta 21.2 per nm² at 2.61–3.24 Å", "structure": {"cell_A": [[1.902, 2.69, 0.0], [-15.214, 10.758, 0.0], [0.0, 0.0, 35.84]], "symbols": "Ta Ta Ta Ta Ta Ta Ta Ta Ta Ta Ta Ta Ta Ta Ta Ta Ta Ta Ta Ta Ta Ta Ta Ta Ta Ta Ta Ta Ta Ta Ta Ta Ta Ta Ta Ta Ta Ta Ta Ta Nb B Nb Nb B Nb B Nb Nb B Nb B Nb Nb B Nb B Nb Nb B Nb B Nb Nb B Nb B Nb Nb B Nb B Nb Nb B Nb B Nb Nb B Nb B Nb Nb B Nb B Nb Nb B Nb B Nb Nb B Nb B Nb Nb B", "substrate_atoms": 40, "positions_from_the_learned_potential_A": [[-9.51, 10.76, 6.68], [-10.46, 9.41, 8.89], [-11.41, 8.07, 11.25], [-10.57, 9.22, 13.53], [-9.87, 10.36, 15.86], [-12.36, 10.76, 6.68], [-11.41, 12.1, 8.89], [-12.36, 10.76, 11.25], [-11.49, 12.0, 13.5], [-12.54, 10.45, 15.73], [-5.7, 8.07, 6.68], [-6.66, 6.72, 8.89], [-7.61, 5.38, 11.25], [-6.59, 6.76, 13.46], [-7.56, 5.65, 15.68], [-8.56, 8.07, 6.68], [-7.61, 9.41, 8.89], [-8.56, 8.07, 11.25], [-7.71, 9.3, 13.75], [-9.13, 7.77, 16.54], [-1.9, 5.38, 6.68], [-2.85, 4.03, 8.89], [-3.8, 2.69, 11.25], [-2.77, 4.18, 13.65], [-3.62, 2.99, 15.97], [-4.75, 5.38, 6.68], [-3.8, 6.72, 8.89], [-4.75, 5.38, 11.25], [-5.61, 4.16, 13.61], [-4.66, 5.75, 16.02], [-13.31, 13.45, 6.68], [-14.26, 12.1, 8.89], [1.9, 2.69, 11.25], [0.94, 1.38, 13.67], [0.07, 0.11, 16.13], [-0.95, 2.69, 6.68], [0.0, 4.03, 8.89], [-0.95, 2.69, 11.25], [-1.85, 1.46, 13.55], [-0.71, 2.9, 15.86], [-14.32, 10.94, 29.16], [-12.54, 9.68, 28.34], [-10.08, 9.96, 28.08], [-12.62, 11.76, 27.2], [-9.93, 7.84, 26.82], [-11.89, 9.22, 26.13], [-13.91, 10.65, 25.44], [-9.31, 9.42, 25.02], [-11.85, 11.21, 24.12], [-11.36, 8.86, 23.69], [-14.43, 11.02, 23.04], [-12.42, 9.62, 22.38], [-10.02, 9.96, 21.92], [-12.58, 11.75, 21.07], [-9.84, 7.87, 20.56], [-11.84, 9.31, 19.94], [-13.88, 10.67, 19.39], [-9.21, 9.53, 18.8], [-11.76, 11.41, 18.05], [-11.22, 9.11, 17.54], [-9.25, 7.35, 29.16], [-7.47, 6.1, 28.34], [-5.01, 6.37, 28.08], [-7.55, 8.18, 27.2], [-4.86, 4.25, 26.82], [-6.81, 5.64, 26.13], [-8.84, 7.07, 25.44], [-4.24, 5.83, 25.02], [-6.78, 7.63, 24.12], [-6.29, 5.27, 23.69], [-9.36, 7.44, 23.04], [-7.36, 6.02, 22.38], [-4.97, 6.34, 21.93], [-7.48, 8.16, 21.03], [-4.86, 4.19, 20.63], [-6.79, 5.59, 19.94], [-8.78, 7.09, 19.25], [-4.18, 5.7, 18.88], [-6.71, 7.53, 18.01], [-6.25, 5.09, 17.61], [-4.18, 3.77, 29.16], [-2.39, 2.51, 28.34], [0.07, 2.79, 28.08], [-2.48, 4.59, 27.2], [0.21, 0.67, 26.82], [-1.74, 2.05, 26.13], [-3.77, 3.48, 25.44], [0.83, 2.25, 25.02], [-1.71, 4.04, 24.12], [-1.22, 1.68, 23.69], [-4.29, 3.85, 23.04], [-2.28, 2.41, 22.4], [0.1, 2.74, 21.93], [-2.45, 4.52, 21.13], [0.21, 0.64, 20.57], [-1.79, 2.0, 19.96], [-3.77, 3.39, 19.47], [0.76, 2.16, 18.74], [-1.88, 3.99, 18.16], [-1.42, 1.55, 17.58]], "relaxed_positions_A": [[-9.51, 10.76, 6.68], [-10.46, 9.41, 8.89], [-11.41, 8.07, 11.25], [-10.59, 9.21, 13.52], [-9.86, 10.33, 15.86], [-12.36, 10.76, 6.68], [-11.41, 12.1, 8.89], [-12.36, 10.76, 11.25], [-11.5, 12.0, 13.5], [-12.54, 10.44, 15.72], [-5.7, 8.07, 6.68], [-6.66, 6.72, 8.89], [-7.61, 5.38, 11.25], [-6.6, 6.77, 13.45], [-7.57, 5.67, 15.64], [-8.56, 8.07, 6.68], [-7.61, 9.41, 8.89], [-8.56, 8.07, 11.25], [-7.73, 9.3, 13.73], [-9.15, 7.74, 16.58], [-1.9, 5.38, 6.68], [-2.85, 4.03, 8.89], [-3.8, 2.69, 11.25], [-2.75, 4.18, 13.66], [-3.61, 3.02, 16.01], [-4.75, 5.38, 6.68], [-3.8, 6.72, 8.89], [-4.75, 5.38, 11.25], [-5.59, 4.15, 13.65], [-4.66, 5.77, 16.02], [-13.31, 13.45, 6.68], [-14.26, 12.1, 8.89], [1.9, 2.69, 11.25], [0.95, 1.4, 13.65], [0.1, 0.13, 16.2], [-0.95, 2.69, 6.68], [0.0, 4.03, 8.89], [-0.95, 2.69, 11.25], [-1.83, 1.47, 13.56], [-0.69, 2.91, 15.85], [-14.34, 10.94, 29.17], [-12.55, 9.68, 28.36], [-10.1, 9.96, 28.1], [-12.64, 11.76, 27.22], [-9.95, 7.84, 26.84], [-11.9, 9.22, 26.15], [-13.93, 10.65, 25.46], [-9.33, 9.42, 25.04], [-11.87, 11.21, 24.14], [-11.38, 8.85, 23.71], [-14.45, 11.02, 23.06], [-12.44, 9.61, 22.39], [-10.03, 9.95, 21.93], [-12.59, 11.75, 21.07], [-9.85, 7.87, 20.56], [-11.86, 9.3, 19.93], [-13.91, 10.67, 19.34], [-9.2, 9.51, 18.81], [-11.77, 11.39, 18.03], [-11.22, 9.07, 17.55], [-9.27, 7.35, 29.17], [-7.48, 6.09, 28.36], [-5.02, 6.37, 28.1], [-7.57, 8.17, 27.22], [-4.88, 4.25, 26.84], [-6.83, 5.63, 26.15], [-8.86, 7.07, 25.46], [-4.26, 5.83, 25.04], [-6.8, 7.62, 24.14], [-6.31, 5.27, 23.71], [-9.38, 7.43, 23.06], [-7.37, 6.03, 22.39], [-4.98, 6.33, 21.93], [-7.49, 8.15, 21.04], [-4.86, 4.19, 20.63], [-6.81, 5.59, 19.95], [-8.78, 7.09, 19.24], [-4.18, 5.7, 18.86], [-6.73, 7.55, 17.99], [-6.28, 5.12, 17.59], [-4.2, 3.77, 29.17], [-2.41, 2.51, 28.36], [0.05, 2.79, 28.1], [-2.5, 4.59, 27.22], [0.2, 0.66, 26.84], [-1.76, 2.05, 26.15], [-3.78, 3.48, 25.46], [0.81, 2.25, 25.04], [-1.72, 4.04, 24.14], [-1.24, 1.68, 23.71], [-4.31, 3.85, 23.06], [-2.3, 2.41, 22.41], [0.09, 2.74, 21.93], [-2.47, 4.52, 21.14], [0.2, 0.62, 20.56], [-1.81, 1.99, 19.97], [-3.78, 3.38, 19.47], [0.75, 2.16, 18.75], [-1.89, 3.99, 18.16], [-1.44, 1.57, 17.57]], "largest_force_eV_per_A": 0.035}, "run_times": ["structure search with the learned potential PET-MAD and D3 (100 atoms): 203 s on 16 vCPUs (AMD EPYC).", "r²SCAN+rVV10 relaxation of a slab in our DFT code, 7 runs (40 to 100 atoms): 95 to 357 s each on 16 vCPUs (AMD EPYC, Intel Xeon).", "r²SCAN+rVV10 single point of a slab in our DFT code, 7 runs (40 to 100 atoms): 34 to 204 s each on 16 vCPUs (AMD EPYC, Intel Xeon)."]}